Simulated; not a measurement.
{"formula": "Ca3SbN", "space_group": "Pm-3m", "property": "infrared spectrum", "method": {"name": "r²SCAN, from the harmonic vibrations at Γ and the Born charges", "program": "dft", "known_error": "In our tests of r²SCAN on 200 measured infrared and Raman lines of 41 crystals, half of the frequencies were within 1.6% and nine in ten within 7%, soft ones worst, but no intensity was compared with a measurement."}, "notes": ["By symmetry, the optical modes are 3T1u, seen in infrared spectra alone; and T2u, seen in neither.", "Only a few kinds of bond are examined in naming a mode's motion, so it may also stretch others.", "The lines are at their harmonic, transverse frequencies. Stability away from Γ wasn't calculated. Intensities are areas, averaged over directions and for a mole of the formula as it's written. A relative one has the largest as 100, and is null where symmetry forbids the line. Only the main shares of the kinetic energy are given.", "The values leave out spin–orbit coupling.", "The remaining notes are on the crystal's structure and ground state.", "With spin–orbit coupling a gap in r²SCAN is usually too narrow, so it needn't be nearer the real one than the gap without."], "caution": "The crystal's structure or ground state is in some doubt; see the notes after the results.", "values": {"infrared_active_lines": 3, "strongest_line_cm-1": 322, "its_intensity_km_per_mol": 4253, "total_intensity_km_per_mol": 5041, "highest_polar_longitudinal_frequency_cm-1": 428, "lines": [{"frequency_cm-1": 115, "symmetry": "T1u", "relative_intensity": 17, "raman_active": false, "kinetic_energy": "Sb 52%, Ca 46%"}, {"frequency_cm-1": 147, "symmetry": "T2u", "relative_intensity": null, "raman_active": false, "kinetic_energy": "Ca 100%"}, {"frequency_cm-1": 253, "symmetry": "T1u", "relative_intensity": 1, "raman_active": false, "kinetic_energy": "Ca 99%"}, {"frequency_cm-1": 322, "symmetry": "T1u", "relative_intensity": 100, "raman_active": false, "kinetic_energy": "N 92%", "motion": "stretches Ca–N"}]}, "structure": {"cell": {"a": 4.846}, "sites": [["Ca", "3c", 0, 0.5, 0.5], ["Sb", "1a", 0, 0, 0], ["N", "1b", 0.5, 0.5, 0.5]], "relaxed_in": "r²SCAN", "starting_structure": "a calculated one from the Materials Project"}, "ground_state": {"method": "r²SCAN", "program": "dft", "energy_above_hull_meV_per_atom": 0, "magnetic_order": "none"}, "notes_on_the_results": {"notes": ["The Born charges, as means over directions and each element's atoms, are 2.41 for Ca, −3.10 for Sb and −4.12 for N. A flat surface's strongest phonon polariton, at which the permittivity is −1, lies at 418 cm⁻¹.", "The remaining notes are on the crystal's structure and ground state.", "Learned potentials relaxed some other structures of this formula and put them higher, and DFT didn't calculate them, so one may still be lower.", "Without spin–orbit coupling, a narrow gap in r²SCAN of a compound of Sb, Te, Hg or Tl can be too wide as well as too narrow."]}, "run_times": {"this_property": ["r²SCAN DFPT Γ-point phonons, permittivity and Born charges with their ground state (5 atoms, 500 k-points, 1,372-point k-mesh for the density and further k-points of its own for the field's response): 48 s on 16 vCPUs (AMD EPYC)."]}}